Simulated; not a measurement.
{"formula": "K2Mo2O7", "space_group": "P-1", "property": "the electronic and static permittivities, Born charges and optical vibrations at Γ", "method": {"name": "the dielectric response, starting from the crystal as relaxed in PBE+U (U = 4.38 eV on Mo)", "program": "our DFT code", "run_in": "PBE+U", "as_run": ["Our DFT code calculated the response to a field and the vibrations at Γ by perturbation theory in PBE+U, for the relaxed crystal."], "by_quantity": ["birefringence: PBE+U, of the electrons alone, at long wavelengths; in size", "refractive index: PBE+U, of the electrons alone, at long wavelengths"], "in_general": "Perturbation theory gives the electronic permittivity and, except in most magnets, the Born charges. Where it can't take the ground state's functional, another stands in. Harmonic vibrations give the ions' part. Against measurements, r²SCAN's electronic permittivity was typically 5% off (HSE06's 2%), at worst 31% high or 66% low, and the top frequency 3%. Across 120 crystals, r²SCAN's static permittivity was typically 4% off below 20, and 21% above. Our DFT code gives the electrons' response and force constants. A repeat uses VASP. Our own scripts take slopes where runs give only forces or Berry phases, impose symmetry and sum rules, find the modes, and apply Gonze and Lee's formulas."}, "notes": ["Our DFT code calculated the response to a field and the vibrations at Γ by perturbation theory in PBE+U, for the relaxed crystal."], "values": {"electronic_permittivity": 3.13, "static_permittivity": 12.1, "refractive_index": 1.769, "birefringence": 0.224, "lowest_optical_vibration_at_Γ_in_cm⁻¹": 43, "highest_vibration_at_Γ_without_the_longitudinal_shift_in_cm⁻¹": 915, "highest_vibration_at_Γ_with_the_longitudinal_shift_in_cm⁻¹": 925}, "structure": {"cell": {"a": 7.093, "b": 7.396, "c": 7.742, "alpha": 81.35, "beta": 69.4, "gamma": 85.96}, "sites": [["K", "2i", 0.1971, 0.3406, 0.3362], ["K", "2i", 0.2509, 0.8797, 0.0652], ["Mo", "2i", 0.2642, 0.4071, 0.7975], ["Mo", "2i", 0.3286, 0.8503, 0.5553], ["O", "2i", -0.0045, 0.5961, 0.1599], ["O", "2i", 0.1302, 0.9547, 0.7163], ["O", "2i", 0.2076, 0.7166, 0.4583], ["O", "2i", 0.3305, 0.2703, 0.9746], ["O", "2i", 0.3539, 0.643, 0.7633], ["O", "2i", 0.3868, 0.3116, 0.5887], ["O", "2i", 0.435, 0.0349, 0.3653]], "relaxed_in": "PBE+U (U = 4.38 eV on Mo)", "starting_structure": "a measured one from the Crystallography Open Database"}, "notes_on_the_results": {"notes": ["Electronic permittivity ε∞, with the ions held: principal values of 2.72, 3.16 and 3.51, with a mean of 3.13. Well below the gap and above the vibrations, the mean gives a refractive index of 1.769, and the birefringence is 0.224.", "Born charges in e, as means over directions, with their range over an element's sites: K +1.30 to +1.37, Mo +3.87 to +4.80, O −2.03 to −1.40.", "Static permittivity, with the ions free and the cell held: principal values of 7.40, 10.7 and 18.2, with a mean of 12.1. Of the 8.96 that the ions add to the mean, 1.92 comes from the vibration at 61 cm⁻¹ (kinetic energy 55% K, 32% O and 13% Mo), 1.61 from that at 68 cm⁻¹ (76% K and 14% O) and 1.27 from that at 78 cm⁻¹ (82% K). The polar vibrations' mean frequency, weighted by what each adds and taken over inverse squares, is 85 cm⁻¹.", "Optical vibrations at Γ, without the longitudinal shift, run from 43 to 915 cm⁻¹, and number 63. The lowest one's kinetic energy is 47% K, 32% O and 21% Mo, and the highest one's 90% O. With the field that a long polar wave brings, the highest frequency in any direction is 925 cm⁻¹."]}, "run_times": {"this_calculation": ["Our DFT code, PBE+U DFPT Γ-point phonons, permittivity and Born charges with their ground state (22 atoms, 36 k-points): 7.6 min on 16 vCPUs (AMD EPYC)."]}}